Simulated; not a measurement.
{"formula": "Ca2Pd3Al4Si", "space_group": "P-4m2", "property": "orbital make-up of the electronic states", "method": {"name": "r²SCAN, with Löwdin's projections of the states", "program": "our DFT code", "known_error": "In our tests on 61 crystals, our DFT code and VASP agreed within 0.05 eV on a centre and 1 point on a share nine times in ten, but another choice of orbitals often changes a share by 10 to 60% of itself, and typically moves a centre by 0.1 eV, or by 0.3 for an early metal's d and 0.7 for a metal's p."}, "notes": ["Our DFT code projects the states on free atoms' orbitals, made orthogonal by Löwdin's method, and our own script averages over energy, so counts and shares are approximate.", "A shell's centre is the mean energy of the middle 80% of its filled states, over all its element's atoms, and its marks are the means around their 10% and 90% points. Its count includes its share of the bonds, so a formally empty shell has one too.", "Energies are from the Fermi level, and states are counted down to −12 eV, or −17 for Al 3p and Si 3p. A shell may have gaps between its marks, so its centre is a mean and needn't be a level. Weight in a distant band can pull a mark far out, and the centre too.", "Densities of states are of both spins, and are converged to about 5%, except beside narrow peaks and in dips. Those at the Fermi level are averaged over about 0.1 eV, so beside a steep edge they take in its tail.", "The rest of the states lies in shells that aren't named, such as most elements' outer s, or in no orbital, as between the atoms. Most metals' empty p shells aren't projected on, so their neighbours' counts and shares take in part of that weight.", "The empty d shell of Ca is projected on for the shares, and not for the counts.", "The d shell of Ca is wide enough to take in part of the neighbours' states, so its weight at the Fermi level can be too high."], "structure": {"cell": {"a": 4.166, "c": 10.798}, "sites": [["Ca", "2g", 0, 0.5, 0.2485], ["Pd", "1a", 0, 0, 0], ["Pd", "2g", 0, 0.5, 0.6328], ["Al", "1c", 0.5, 0.5, 0.5], ["Al", "1d", 0, 0, 0.5], ["Al", "2g", 0, 0.5, 0.865], ["Si", "1b", 0.5, 0.5, 0]], "relaxed_in": "r²SCAN", "starting_structure": "a calculated one from the Alexandria database"}, "values": {"filled_shells": {"Pd 4d": {"electrons_per_atom": 9.4, "centre_eV": -3.79, "lower_mark_eV": -5.0, "upper_mark_eV": -2.5}, "Al 3p": {"electrons_per_atom": 2.3, "centre_eV": -3.09, "lower_mark_eV": -7.0, "upper_mark_eV": -0.4}, "Si 3p": {"electrons_per_atom": 3.1, "centre_eV": -3.64, "lower_mark_eV": -6.7, "upper_mark_eV": -1.0}}, "states_at_the_fermi_level_per_eV_per_atom": 0.42, "mean_states_per_eV_per_atom_in_ranges_from_the_fermi_level": {"−1.5 to 0 eV": 0.39, "−0.3 to 0 eV": 0.44, "0 to 0.3 eV": 0.43, "0 to 1.5 eV": 0.38}, "shares_at_the_fermi_level_percent": {"Al 3p": 44, "Ca 3d": 20, "Pd 4d": 14, "Si 3p": 5, "the rest": 17}, "states_at_the_fermi_level_per_eV_per_atom_of_its_element": {"Ca 3d": 0.42, "Pd 4d": 0.19, "Al 3p": 0.47, "Si 3p": 0.22}}, "ground_state": {"method": "r²SCAN", "program": "our DFT code", "energy_above_hull_meV_per_atom": 112, "magnetic_order": "none"}, "notes_on_the_results": {"notes": ["Within 1.5 eV of the Fermi level the density of states, per eV and atom and averaged over about 0.1 eV, is highest (0.46) at the lower end of that range. Within 1.5 eV of the Fermi level it is lowest (0.29) at +1.15 eV."]}, "run_times": {"this_property": ["Our DFT code, r²SCAN single point with density of states, 2 runs (10 atoms, 324 k-points, 1,536-point k-mesh for the density of states): 24 to 25 s each on 16 vCPUs (AMD EPYC).", "Of these, the runs added for the analysis of the shells (methods run: r²SCAN) used 6.7 vCPU-minutes.", "Of these, the runs added for the analysis of the Fermi level (methods run: r²SCAN) used 6.4 vCPU-minutes.", "A calculation may also rest on runs that weren't added for it."]}}